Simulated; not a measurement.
{"material": "A free film of polar orthorhombic (Pca2₁) HfO2 with (001) faces, 2 layers of cations thick, at its crystal's own lattice, with 2 × (O replaced by 2 F) on each face of the cell", "series": ["A free film of polar orthorhombic (Pca2₁) HfO2 with (001) faces, 2 layers of cations thick, at its crystal's own lattice, with both faces ended alike. What changes is the ending.", "A free film of polar orthorhombic (Pca2₁) HfO2 with (001) faces, at its crystal's own lattice, with 2 × (O replaced by 2 F) on each face of the cell. What changes is the thickness.", "A free film of HfO2 with faces that come from the fluorite cube's {100}, 2 layers of cations thick, at its crystal's own lattice, with 2 × (O replaced by 2 F) on each face of the cell. What changes is the phase and its face.", "A free film of a compound in the phase polar orthorhombic (Pca2₁) with (001) faces, 2 layers of cations thick, at its crystal's own lattice, with 2 × (O replaced by 2 F) on each face of the cell. What changes is the compound."], "method": "Plane-wave PAW DFT in VASP 6.6.1, with static nuclei and a 600 eV cutoff, on a neutral periodic film of Hf4F8O4 with 14 Å of vacuum and a dipole correction. It was cut from the crystal's r²SCAN+rVV10 structure (indexed on a cell of 5.225, 5.015 and 5.038 Å at 90.0°, 90.0° and 90.0°), with a face of 5.015 × 5.225 Å at 90.0°. Energies are on a 2×2 k-mesh that is shifted off Γ. Levels are on a 2×2 one with Γ, which can miss a band's edge, and so are HSE06's energies, as differences from r²SCAN+rVV10's. One-shot HSE06 is HSE06's energy and levels on r²SCAN+rVV10's orbitals, without self-consistency. There is no vibrational energy, substrate or electrode. The learned potential PET-MAD, with an electrostatic term of ours, relaxed 1038 arrangements of a face on 1 cut of the crystal, with the inside held, and then 28 whole films. With its steps, r²SCAN+rVV10 relaxed 2 structures, and this is the lowest. The others ended +0.00 eV from it. One that only DFT keeps may have little or no barrier against leaving its phase. No larger cell was searched, and no other phase unless the film fell into it. Every atom was free, with no symmetry. The other functionals' values are single points on that structure and on its crystal's. By our own marks, a film keeps its phase if at most a twentieth of its middle layers' bonds break, as few are new, and as vectors they lie within 0.35 Å of the crystal's on average. A bond that moves by over 1.2 Å counts as broken.", "known_errors": ["We have no measured energy for this sort of ending.", "The crystals' ionisation energies in HSE06, one-shot or self-consistent, against 9 from photoemission on oxides and GaN: 7% off on average (our mark is 10%), and 3 are too large in size; the changes between them are 71% off (mark 50%), and 24 of 27 go the right way. This missed our marks.", "A search with twice the effort, from another seed, found a lower form, by over 0.02 J/m², in 3 of 34 films with an ending or moved ions that keep their phase. The largest gain was 0.09 J/m², or 8% of their mean surface energy.", "The records give the forms so found, but a film with no such start may have missed as much.", "In PBEsol, Quantum ESPRESSO's energies for each area differ from VASP's by 1.1% on average, in 82 of our bare films.", "On average over the 348 of our bare HfO2 films that had both, one-shot HSE06 differs from self-consistent HSE06 by 0.3% in the energy for each area, +0.05 eV (+0.6%) in the ionisation energy and +0.13 eV (+2.5%) in the gap.", "Another code, our DFT code, with its own PAW files, puts the polar, antipolar and tetragonal crystals' r²SCAN+rVV10 energies over the monoclinic's within 2.1 meV per cation of VASP's, and within 3.5%."], "doubts": ["Some of these results are doubtful; see the notes after them."], "thickness_at_the_crystal's_density_nm": 0.5, "r²SCAN+rVV10_phase": "Of the 14 bonds that its middle has as cut, it has broken 2, and it has made 0 new. As vectors they lie 0.73 Å from the crystal's. The coordination there is 6.9. So it has left its phase, as it was cut.", "energies": {"about": "The film's energy over that of its crystal and the gases, for the area of its two faces, so it's their mean. The cell takes up 8 HF and gives off 4 H2O, as free molecules at 0 K.", "excess_energy_J_per_m2": {"r²SCAN+rVV10": -1.454, "r²SCAN": -1.597, "PBEsol": -1.345, "LDA": -1.516, "one-shot HSE06": -1.458, "HSE06": -1.461}, "the_compound's_usual_phase": "monoclinic (P2₁/c)", "the_film's_energy_over_that_phase's_crystal_and_the_gases_meV_per_cation": {"r²SCAN+rVV10": -1143.7, "r²SCAN": -1244.5, "PBEsol": -1040.2, "LDA": -1190.9, "one-shot HSE06": -1120.4, "HSE06": -1122.5}, "its_own_crystal's_part_of_that_meV_per_cation": {"r²SCAN+rVV10": 44.8, "r²SCAN": 61.7, "PBEsol": 60.0, "LDA": 48.6, "one-shot HSE06": 71.9, "HSE06": 72.4}, "coverage": "7.63 × (O replaced by 2 F) per nm²", "energy_of_the_change_from_the_bare_film_eV": {"for": "each (O replaced by 2 F)", "r²SCAN+rVV10": -2.585, "r²SCAN": -2.486, "PBEsol": -2.226, "LDA": -2.593, "one-shot HSE06": -2.218, "HSE06": -2.216, "methods_agree_on_the_sign": "yes"}}, "r²SCAN+rVV10_stress": {"about": "The film's stress beyond its crystal's, as the mean of its two faces. It's positive where a face would shrink, and x is along the cell's first axis.", "excess_stress_N_per_m": {"xx": -0.49, "yy": -1.6, "xy": 0.01}}, "r²SCAN+rVV10_polarisation": {"the_crystal's_bound_charge_by_formal_charges": "0.91 e on each face of the cell (56 μC/cm²), positive on the bottom"}, "levels_eV": {"the_top's_vacuum_over_the_bottom's": {"r²SCAN+rVV10": 0.0, "r²SCAN": 0.0, "PBEsol": 0.0, "LDA": 0.0, "HSE06": 0.0}, "about_the_edges": "Against the vacuum beside each face. The film's own edges are its last filled and first empty levels, wherever in the film they lie.", "the_film's_own_edges": {"r²SCAN+rVV10": {"top": {"ionisation_energy": 7.84, "electron_affinity": 2.55}, "bottom": {"ionisation_energy": 7.85, "electron_affinity": 2.55}, "gap": 5.3}, "one-shot HSE06": {"top": {"ionisation_energy": 8.6, "electron_affinity": 2.0}, "bottom": {"ionisation_energy": 8.61, "electron_affinity": 2.0}, "gap": 6.6}, "HSE06": {"top": {"ionisation_energy": 8.65, "electron_affinity": 2.13}, "bottom": {"ionisation_energy": 8.65, "electron_affinity": 2.14}, "gap": 6.51}}}, "r²SCAN+rVV10_structure": {"about": "Coordinations are Hoppe's effective ones, with their weighted bond lengths. An anion's charge is Bader's, with its hydrogens'. A face's anions are those down to 1.2 Å under its outer layer of cations.", "space_group_within_0.05_A": "P2_1/c", "its_cut_leaves_two_like_faces": false, "the_crystal": {"coordination": 6.8, "bond_A": 2.131, "bader_charge_e": 2.66, "anions": ["4 O on 3 cations at 2.10 Å, -1.32 e", "4 O on 4 cations at 2.17 Å, -1.34 e"]}, "layers_of_cations_from_the_top": {"coordination": [6.9, 6.9], "bond_A": [2.08, 2.08], "bader_charge_e": [2.76, 2.76]}, "spacings_between_them_A": [2.803], "their_changes_from_the_crystal's_percent": [11.3], "each_face's_anions_and_any_foreign_ones_inside": {"top": ["4 F on 2 cations at 2.10 Å, -0.74 e", "2 O on 3 cations at 2.06 Å, -1.28 e"], "bottom": ["4 F on 2 cations at 2.10 Å, -0.74 e", "2 O on 3 cations at 2.06 Å, -1.28 e"]}, "cell_A": [[5.015, 0.0, 0.0], [0.0, 5.225, 0.0], [0.0, 0.0, 19.3]], "fractional_positions": {"F": "0.9526 0.8124 0.6360; 0.0487 0.3124 0.6360; 0.4654 0.9017 0.6096; 0.5359 0.4018 0.6096; 0.9652 0.1419 0.3903; 0.0361 0.6419 0.3903; 0.4525 0.2316 0.3640; 0.5488 0.7316 0.3640", "Hf": "0.7898 0.1078 0.5726; 0.2114 0.6078 0.5726; 0.2898 0.9361 0.4274; 0.7115 0.4361 0.4274", "O": "0.0527 0.9105 0.5142; 0.9486 0.4104 0.5141; 0.5526 0.1336 0.4859; 0.4486 0.6336 0.4858"}}, "notes_on_the_results": {"doubts": ["This film has left the phase that it was cut from, so its values are those of what it became, and its energy for each area isn't that phase's surface energy. ", "The bare film leaves this phase, so the energy of the change from it includes that, and is only rough. "]}, "run_times": ["a crystal's r²SCAN+rVV10 relaxation in VASP, with steps from PET-MAD, 6 runs (12 atoms): 264 to 519 s each on 8 vCPUs (AMD EPYC).", "a search of the faces with the learned potential PET-MAD, 5 runs (12 to 16 atoms): 91 to 338 s each on 16 vCPUs (AMD EPYC, Intel Xeon).", "a film's r²SCAN+rVV10 relaxation in VASP, with steps from PET-MAD, 7 runs (12 to 16 atoms): 164 to 1,021 s each on 8 vCPUs (AMD EPYC, Intel Xeon).", "relaxations with the learned potential PET-MAD, 2 runs (12 to 16 atoms): 25 to 30 s each on 8 vCPUs (AMD EPYC).", "a film's single points in VASP, in r²SCAN+rVV10, r²SCAN, PBEsol and the LDA, with Bader's charges by critic2, 2 runs (12 to 16 atoms): 180 to 236 s each on 8 vCPUs (AMD EPYC, Intel Xeon).", "a film's one-shot HSE06 single point in VASP, after one in r²SCAN+rVV10, 2 runs (12 to 16 atoms): 95 to 110 s each on 16 vCPUs (AMD EPYC, Intel Xeon).", "a film's HSE06 single point in VASP, after one in r²SCAN+rVV10, 2 runs (12 to 16 atoms): 280 to 303 s each on 16 vCPUs (AMD EPYC, Intel Xeon).", "a crystal's single points in VASP, in r²SCAN+rVV10, r²SCAN, PBEsol and the LDA, with Bader's charges by critic2, 2 runs (12 atoms): 144 to 257 s each on 8 vCPUs (AMD EPYC).", "a crystal's one-shot HSE06 single point in VASP, after one in r²SCAN+rVV10, 3 runs (12 atoms): 109 to 135 s each on 8 vCPUs (AMD EPYC).", "a crystal's HSE06 single point in VASP, after one in r²SCAN+rVV10 (12 atoms): 427 s on 16 vCPUs (AMD EPYC).", "a crystal's HSE06 single point in VASP, after one in r²SCAN+rVV10, 2 runs (12 atoms): 583 to 599 s each on 32 vCPUs (AMD EPYC).", "a crystal's r²SCAN+rVV10 relaxation in VASP, with steps from PET-MAD, 3 runs (12 to 24 atoms): 415 to 482 s each on 16 vCPUs (AMD EPYC).", "a crystal's single points in VASP, in r²SCAN+rVV10, r²SCAN, PBEsol and the LDA, with Bader's charges by critic2 (12 atoms): 176 s on 16 vCPUs (AMD EPYC).", "a molecule's r²SCAN+rVV10 relaxation in VASP, and its single points in the other functionals, 2 runs (2 to 3 atoms): 457 to 496 s each on 16 vCPUs (AMD EPYC)."]}